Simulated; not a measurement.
{"formula": "Zr4BN3", "space_group": "Pm-3m", "property": "band gap", "method": {"name": "HSE06, without phonons or spin–orbit coupling", "program": "dft", "known_error": "In our tests HSE06 closed several narrow gaps, of up to 0.3 eV, and an optical one of 0.75 eV. A zero can also be false where the real crystal has a lower symmetry."}, "notes": ["The calculation keeps the crystal's symmetry, so it could miss a gap that needs orbitals or charges to order, or atoms to pair."], "values": {"band_gap_eV": 0.0}, "structure": {"cell": {"a": 4.657}, "sites": [["Zr", "1a", 0, 0, 0], ["Zr", "3c", 0, 0.5, 0.5], ["B", "1b", 0.5, 0.5, 0.5], ["N", "3d", 0.5, 0, 0]], "relaxed_in": "r²SCAN", "starting_structure": "a calculated one from the Materials Project"}, "ground_state": {"method": "r²SCAN", "program": "dft", "energy_above_hull_meV_per_atom": 21, "band_gap_eV": 0.0, "magnetic_order": "none"}, "run_times": {"this_property": ["HSE06 single point with band energies (8 atoms, 128 k-points, bands at 2 k-points): 26 s on 16 vCPUs (AMD EPYC)."]}}